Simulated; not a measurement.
{"formula": "Ba4SbAsCl2", "space_group": "P2/m", "property": "electric field gradients and quadrupole couplings", "method": {"name": "r²SCAN+rVV10", "program": "dft", "known_error": "In our tests on 74 crystals, 83 quadrupole couplings of various elements lay typically 10% from the measured ones, and within 25% four times in five, though small ones can be far off."}, "notes": ["The gradients are for atoms at rest. Vzz is the tensor's principal value of largest size. A coupling is the size of eQVzz/h, for the isotope's tabulated quadrupole moment Q (Stone, IAEA, INDC(NDS)-0833, 2021). A site's number counts its element's sites in the structure's order.", "Spin–orbit coupling is left out, which can move the gradients at and beside Sb. In our tests it moved some heavy elements' by next to nothing, and Bi's in Bi₂Se₃ by over half.", "The remaining notes are on the crystal's structure and ground state.", "Without spin–orbit coupling, a narrow gap in r²SCAN+rVV10 of a compound of Sb, Te, Hg or Tl can be too wide as well as too narrow."], "structure": {"cell": {"a": 7.88, "b": 4.846, "c": 8.414, "beta": 110.88}, "sites": [["Ba", "2m", 0.2384, 0, 0.738], ["Ba", "2n", 0.242, 0.5, 0.2573], ["Sb", "1a", 0, 0, 0], ["As", "1f", 0, 0.5, 0.5], ["Cl", "1e", 0.5, 0.5, 0], ["Cl", "1g", 0.5, 0, 0.5]], "relaxed_in": "r²SCAN+rVV10", "starting_structure": "a calculated one from the Alexandria database"}, "values": {"sites": {"Ba1": {"Vzz_1e21_V_per_m2": 5.97, "asymmetry": 0.02, "isotope": "137Ba", "quadrupole_coupling_size_MHz": 34.1, "highest_NQR_line_MHz": 17.0}, "Ba2": {"Vzz_1e21_V_per_m2": 6.37, "asymmetry": 0.05, "isotope": "137Ba", "quadrupole_coupling_size_MHz": 36.4, "highest_NQR_line_MHz": 18.2}, "Sb": {"Vzz_1e21_V_per_m2": 5.91, "asymmetry": 0.19, "isotope": "121Sb", "quadrupole_coupling_size_MHz": 77.5, "highest_NQR_line_MHz": 23.1}, "As": {"Vzz_1e21_V_per_m2": 3.89, "asymmetry": 0.23, "isotope": "75As", "quadrupole_coupling_size_MHz": 29.2, "highest_NQR_line_MHz": 14.7}, "Cl1": {"Vzz_1e21_V_per_m2": -2.57, "asymmetry": 0.27, "Vzz_axis": "at 58° to its shortest bond (to Ba)", "isotope": "35Cl", "quadrupole_coupling_size_MHz": 5.07, "highest_NQR_line_MHz": 2.57}, "Cl2": {"Vzz_1e21_V_per_m2": -2.02, "asymmetry": 0.27, "Vzz_axis": "at 53° to its shortest bond (to Ba)", "isotope": "35Cl", "quadrupole_coupling_size_MHz": 4.0, "highest_NQR_line_MHz": 2.02}}}, "ground_state": {"method": "r²SCAN+rVV10", "program": "dft", "energy_above_hull_meV_per_atom": 47, "magnetic_order": "none"}, "notes_on_the_results": {"notes": ["By Löwdin's projections, Cl1's p orbital along the axis of Vzz holds 1.85 electrons, and the two across it 1.83 each on average; Cl2's p orbital along the axis of Vzz holds 1.84 electrons, and the two across it 1.82 each on average. These counts move charge from anions to cations, so they compare only between sites with like neighbours, and to about 0.03 electron. In our tests an imbalance of under 0.2 electron followed the gradient poorly."]}, "run_times": {"this_property": ["r²SCAN+rVV10 single point with electric field gradients (8 atoms, 120 k-points): 26 s on 4 vCPUs (Intel Xeon).", "r²SCAN+rVV10 single point (8 atoms, 120 k-points): 34 s on 4 vCPUs (Intel Xeon).", "Together these used 4.0 vCPU-minutes."]}}